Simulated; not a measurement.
{"formula": "Cs2PrErSe4", "space_group": "P2/m", "property": "effective masses", "method": {"name": "r²SCAN+rVV10 without spin–orbit coupling or phonons, as the bare bands' conductivity masses, averaged over each edge's carriers at 300 K", "program": "Our DFT code and BoltzTraP2 26.3.1", "known_error": "We have no test with 4f electrons in the core, and in our tests against HSE06 with spin–orbit coupling, r²SCAN's mean masses were 8% off for the electrons of 12 semiconductors and 13% off for the holes of nine, which were mostly too light."}, "notes": ["A carrier's mass is the harmonic mean over directions.", "The distance to the next band is the least at one k-point, among the states within 0.1 eV of the edge.", "Real 4f levels, which are left out, can lie within the gap, and then take the place of a band edge.", "The remaining notes are on the crystal's structure and ground state.", "Pr and Er are calculated as trivalent, with their 4f electrons held in the core, so those moments and levels are left out. Their PAW files are pslibrary's, regenerated with an added f projector that was set by agreement with VASP.", "The gap in r²SCAN+rVV10 is usually too narrow, but the 4f levels that are left out, above all Pr's and Tb's, can really lie inside a wide gap, and make the real one narrower still."], "structure": {"cell": {"a": 7.411, "b": 4.276, "c": 8.686, "beta": 106.47}, "sites": [["Cs", "1a", 0, 0, 0], ["Cs", "1e", 0.5, 0.5, 0], ["Pr", "1f", 0, 0.5, 0.5], ["Er", "1g", 0.5, 0, 0.5], ["Se", "2m", 0.2421, 0, 0.6915], ["Se", "2n", 0.2822, 0.5, 0.3132]], "relaxed_in": "r²SCAN+rVV10", "starting_structure": "a calculated one from the Alexandria database"}, "values": {"electron_mass_mₑ": 0.49, "electron_masses_by_direction_mₑ": {"along b": 0.4, "at 6° from the normal to the bc plane": 0.5, "at 6° from c": 0.63}, "electron_density_of_states_mass_mₑ": 0.92, "effective_density_of_conduction_states_at_300_K_per_cm3": 2.2e+19, "conduction_bottom_at": "Γ", "distance_to_the_next_conduction_band_eV": 0.0, "hole_mass_mₑ": 0.75, "hole_masses_by_direction_mₑ": {"along a": 0.53, "along b": 0.55, "normal to the ab plane": 3.4}, "hole_density_of_states_mass_mₑ": 1.4, "effective_density_of_valence_states_at_300_K_per_cm3": 4.1e+19, "valence_top_at": "Γ", "distance_to_the_next_valence_band_eV": 0.0}, "ground_state": {"method": "r²SCAN+rVV10", "program": "our DFT code", "energy_above_hull_meV_per_atom": 10, "magnetic_order_without_4f_moments": "none"}, "run_times": {"this_property": ["Our DFT code, r²SCAN+rVV10 single point with band energies, 6 runs (8 atoms, 36 k-points): from 10 s (bands at 110 k-points) to 21 s (bands at 282 k-points) on 16 vCPUs (Intel Xeon), summing to 88 s.", "BoltzTraP2, band interpolation and Boltzmann transport (8 atoms, 5 bands, 678 irreducible k-points): 22 s on 4 vCPUs (AMD EPYC).", "Together these used 25 vCPU-minutes."]}}